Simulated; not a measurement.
{"formula": "MgTiPd2Bi2", "space_group": "I-42d", "property": "effective masses", "method": {"name": "r²SCAN without spin–orbit coupling or phonons, as the bare bands' conductivity masses, averaged over each edge's carriers at 300 K", "program": "The DFT code and BoltzTraP2 26.3.1"}, "notes": ["A carrier's mass is the harmonic mean over directions.", "The distance to the next band is the least at one k-point, among the states within 0.1 eV of the edge.", "A density-of-states mass gives the effective density of states at 300 K, and can lie under the conductivity mass where a band isn't parabolic.", "Spin–orbit coupling on its heavy atoms can change the masses markedly.", "The remaining notes are on the crystal's structure and ground state.", "The ground state's two gaps alone don't show whether spin–orbit coupling has inverted the bands.", "Without spin–orbit coupling, the gap in r²SCAN of a compound of Pb, Bi or Po can be far wider than the real one, as it is in PbTe and Bi₂Te₃."], "caution": "Some of these results are doubtful; see the notes after them.", "values": {"electron_mass_mₑ": 0.65, "electron_masses_by_direction_mₑ": {"in the ab plane": 0.82, "along c": 0.46}, "electron_density_of_states_mass_mₑ": 0.44, "effective_density_of_conduction_states_at_300_K_per_cm3": 7.3e+18, "conduction_bottom_at": "Γ", "distance_to_the_next_conduction_band_eV": 0.2, "hole_mass_mₑ": 0.65, "hole_masses_by_direction_mₑ": {"in the ab plane": 0.82, "along c": 0.45}, "hole_density_of_states_mass_mₑ": 0.81, "effective_density_of_valence_states_at_300_K_per_cm3": 1.8e+19, "valence_top_at": "Γ", "distance_to_the_next_valence_band_eV": 0.05}, "structure": {"cell": {"a": 6.358, "c": 12.828}, "sites": [["Mg", "4a", 0, 0, 0], ["Ti", "4b", 0, 0, 0.5], ["Pd", "8d", 0.2705, 0.25, 0.125], ["Bi", "8c", 0, 0, 0.2444]], "relaxed_in": "r²SCAN", "starting_structure": "a calculated one from the Open Quantum Materials Database"}, "ground_state": {"method": "r²SCAN", "program": "dft", "energy_above_hull_meV_per_atom": 0, "magnetic_order": "none"}, "notes_on_the_results": {"notes": ["Spin–orbit coupling may invert these bands, which would make these masses false.", "The gap of these bands, 0.14 eV, is well under HSE06's with spin–orbit coupling, 0.27, so their edges may be other states than the real ones, or have other shapes."], "on_the_method": {"known_error": "These bands' gap is far from HSE06's, which our tests don't cover, and a light band's mass can then be off by a factor of two or more."}}, "run_times": {"this_property": ["r²SCAN single point with band energies (12 atoms, 5×5×5 k-mesh, bands at 27 k-points): 24 s on 4 vCPUs (AMD EPYC).", "r²SCAN single point with band energies, 5 runs (12 atoms, 5×5×5 k-mesh): from 23 s (bands at 245 k-points) to 33 s (bands at 320 k-points) on 16 vCPUs (AMD EPYC), summing to 2.2 min.", "BoltzTraP2, band interpolation and Boltzmann transport (12 atoms, 6 bands, 643 irreducible k-points): 11 s on 4 vCPUs (AMD EPYC).", "Together these used 38 vCPU-minutes."]}}